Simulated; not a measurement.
{"material": "Ge/Si₀.₃₁₂₅Ge₀.₆₈₇₅ on Ge(001)", "family": "junctions of silicon, germanium and tin", "design": {"substrate": "Ge", "face": "001", "first": "Ge", "second": "Si0.3125Ge0.6875"}, "junction": "Ge/Si₀.₃₁₂₅Ge₀.₆₈₇₅ on Ge(001)", "substrate": "Ge", "face": "001", "method": "VASP. Each layer is strained to the substrate's lattice and relaxed in r²SCAN+rVV10. Its band edges are HSE06's, plus the shift that spin–orbit coupling gives the valence edge in r²SCAN. A superlattice of the two, relaxed in r²SCAN, lines them up. An alloy's conduction edge is the centre of its lowest unfolded valley. Its valence edge comes from the centre of its cell's three top levels, split again by the standard three-band formula, with its parents' calculated splitting under this strain and the cell's own strength of spin–orbit coupling.", "check_against_measurements": {"summary": "Against 19 measured junctions on (001), the barrier for holes missed by 0.10 eV on average, which passed narrowly. Most were measured by only one laboratory each, 17 have pure silicon as one side, and only three differ in tin, by up to 10%. The four barriers for electrons all join silicon to alloys with at most 35% germanium, so those in germanium-rich or tin alloys are unchecked, as are junctions of germanium with its tin alloys, the (110) face and the gaps.", "properties": {"barrier for holes": {"bar": "met", "least_change_taken_as_resolved": "0.2 eV"}, "barrier for electrons": {"bar": "missed, with only four measured junctions against the six needed, though those were 0.05 eV off on average", "least_change_taken_as_resolved": "0.2 eV"}}}, "limits": "The atoms are at rest and the interfaces abrupt. Each layer is taken as coherent and uniform, whether or not it could be grown so. This method's gaps are mostly too small, by up to about 0.3 eV in cubic III–V compounds, 0.5 in cubic II–VI ones and 0.9 in ZnO, so it can close a narrow gap that is really open. Against the centre of the top levels in cells of 256 atoms, in r²SCAN without spin–orbit coupling, an alloy's valence edge was mostly within 0.04 eV, but up to 0.12 too low in alloys of very unlike anions, whose highest, partly localised level lay up to 0.18 above it. The small cell also mixes the valleys, so the conduction edge can lie 0.3 eV above the cell's lowest level, and is then uncertain by about 0.1.", "definition": "A barrier is the step in energy that a carrier meets in passing from the first layer into the second, as the mean of the superlattice's two interfaces. For electrons it is the second layer's conduction edge less the first's, and for holes the first layer's valence edge less the second's.", "barriers_eV": {"HSE06": {"electrons": -0.151, "holes": 0.131}, "HSE06 with spin–orbit coupling": {"electrons": -0.151, "holes": 0.189}}, "alignment_as_calculated": "of type II, with electrons in the second layer and holes in the first, whose edges lie 0.56 eV apart, though its smaller barrier is near enough to zero for the method's error to change the type", "first_layer": {"material": "Ge", "cell": "four atoms", "unstrained_a_by_Vegards_law_A": 5.65, "mean_strain_in_plane_percent": 0.0, "strain_along_growth_axis_percent": 0.0, "mean_tensile_stress_in_plane_GPa": -0.0, "mean_bond_lengths_A": {"Ge–Ge": 2.447}, "band_gap_eV": {"HSE06": 0.812, "HSE06 with spin–orbit coupling": 0.716}, "HSE06_valleys_above_conduction_edge_eV": {"L": [-0.0, -0.0, 0.0, 0.0], "Γ": [0.09], "Δ": [0.24, 0.24, 0.24], "X": [0.44, 0.44, 0.44]}, "r2SCAN_splitting_of_top_two_valence_bands_eV": 0.0, "structure_before_relaxing": {"cell_A": [[3.995, 0.0, 0.0], [0.0, 3.995, 0.0], [0.0, 0.0, 5.65]], "symbols": ["Ge", "Ge", "Ge", "Ge"], "positions_A": [[0.0, 0.0, 0.706], [1.998, 0.0, 2.119], [1.998, 1.998, 3.531], [0.0, 1.998, 4.944]]}, "structure_after_relaxing": {"cell_A": [[3.995, 0.0, 0.0], [0.0, 3.995, 0.0], [0.0, 0.0, 5.65]], "symbols": ["Ge", "Ge", "Ge", "Ge"], "positions_A": [[0.0, 0.0, 0.706], [1.998, 0.0, 2.119], [1.998, 1.998, 3.531], [0.0, 1.998, 4.944]]}}, "second_layer": {"material": "Si0.3125Ge0.6875", "cell": "one special quasirandom structure of 32 atoms", "unstrained_a_by_Vegards_law_A": 5.582, "mean_strain_in_plane_percent": 1.22, "strain_along_growth_axis_percent": -1.11, "mean_tensile_stress_in_plane_GPa": 2.0, "mean_bond_lengths_A": {"Ge–Ge": 2.453, "Si–Ge": 2.413, "Si–Si": 2.375}, "band_gap_eV": {"HSE06": 0.791, "HSE06 with spin–orbit coupling": 0.753}, "HSE06_valleys_above_conduction_edge_eV": {"Δ": [0.24, 0.24, 0.0], "X": [0.36, 0.34, 0.11], "L": [0.24, 0.24, 0.24, 0.25], "Γ": [0.84]}, "splitting_of_top_two_valence_bands_from_its_parents_under_this_strain_eV": 0.125, "small_cells_own_highest_level_above_the_valence_edge_eV": 0.003, "structure_before_relaxing": {"cell_A": [[7.99, 0.0, 0.0], [0.0, 7.99, 0.0], [0.0, 0.0, 11.038]], "symbols": ["Si", "Si", "Ge", "Ge", "Si", "Ge", "Si", "Si", "Si", "Ge", "Ge", "Ge", "Ge", "Ge", "Si", "Ge", "Ge", "Ge", "Ge", "Si", "Ge", "Ge", "Ge", "Ge", "Ge", "Ge", "Ge", "Ge", "Ge", "Ge", "Si", "Si"], "positions_A": [[0.0, 0.0, 0.69], [1.998, 0.0, 2.07], [1.998, 1.998, 3.449], [0.0, 1.998, 4.829], [0.0, 0.0, 6.209], [1.998, 0.0, 7.588], [1.998, 1.998, 8.968], [0.0, 1.998, 10.348], [0.0, 3.995, 0.69], [1.998, 3.995, 2.07], [1.998, 5.993, 3.449], [0.0, 5.993, 4.829], [0.0, 3.995, 6.209], [1.998, 3.995, 7.588], [1.998, 5.993, 8.968], [0.0, 5.993, 10.348], [3.995, 0.0, 0.69], [5.993, 0.0, 2.07], [5.993, 1.998, 3.449], [3.995, 1.998, 4.829], [3.995, 0.0, 6.209], [5.993, 0.0, 7.588], [5.993, 1.998, 8.968], [3.995, 1.998, 10.348], [3.995, 3.995, 0.69], [5.993, 3.995, 2.07], [5.993, 5.993, 3.449], [3.995, 5.993, 4.829], [3.995, 3.995, 6.209], [5.993, 3.995, 7.588], [5.993, 5.993, 8.968], [3.995, 5.993, 10.348]]}, "structure_after_relaxing": {"cell_A": [[7.99, 0.0, 0.0], [0.0, 7.99, 0.0], [0.0, 0.0, 11.04]], "symbols": ["Si", "Si", "Ge", "Ge", "Si", "Ge", "Si", "Si", "Si", "Ge", "Ge", "Ge", "Ge", "Ge", "Si", "Ge", "Ge", "Ge", "Ge", "Si", "Ge", "Ge", "Ge", "Ge", "Ge", "Ge", "Ge", "Ge", "Ge", "Ge", "Si", "Si"], "positions_A": [[0.03, 0.026, 0.678], [1.975, 0.001, 2.035], [2.017, 1.966, 3.438], [0.004, 1.967, 4.86], [0.004, -0.007, 6.237], [1.97, 0.003, 7.625], [1.962, 1.994, 8.997], [0.031, 1.994, 10.377], [0.006, 3.969, 0.658], [1.97, 3.994, 2.042], [1.981, 6.024, 3.413], [0.009, 6.025, 4.854], [0.008, 4.004, 6.231], [1.997, 3.992, 7.648], [2.016, 5.997, 8.991], [0.005, 5.995, 10.357], [3.965, -0.031, 0.671], [6.017, 0.006, 2.03], [5.973, 1.992, 3.462], [3.99, 1.992, 4.825], [3.99, 0.027, 6.212], [6.018, -0.024, 7.603], [6.03, 1.989, 9.003], [3.965, 1.989, 10.327], [3.991, 4.025, 0.649], [6.021, 3.989, 2.036], [6.01, 5.997, 3.436], [3.987, 5.998, 4.815], [3.984, 3.968, 6.204], [5.99, 4.019, 7.623], [5.975, 6.001, 8.997], [3.991, 6.001, 10.307]]}}, "superlattice_before_relaxing": {"cell_A": [[7.99, 0.0, 0.0], [0.0, 7.99, 0.0], [0.0, 0.0, 33.51]], "symbols": ["Ge", "Ge", "Ge", "Ge", "Ge", "Ge", "Ge", "Ge", "Ge", "Ge", "Ge", "Ge", "Ge", "Ge", "Ge", "Ge", "Ge", "Ge", "Ge", "Ge", "Ge", "Ge", "Ge", "Ge", "Ge", "Ge", "Ge", "Ge", "Ge", "Ge", "Ge", "Ge", "Ge", "Ge", "Ge", "Ge", "Ge", "Ge", "Ge", "Ge", "Ge", "Ge", "Ge", "Ge", "Ge", "Ge", "Ge", "Ge", "Si", "Si", "Ge", "Ge", "Si", "Ge", "Si", "Si", "Si", "Ge", "Ge", "Ge", "Ge", "Ge", "Si", "Ge", "Ge", "Ge", "Ge", "Si", "Ge", "Ge", "Ge", "Ge", "Ge", "Ge", "Ge", "Ge", "Ge", "Ge", "Si", "Si", "Si", "Si", "Ge", "Ge", "Si", "Ge", "Ge", "Ge", "Ge", "Ge", "Ge", "Si", "Ge", "Ge", "Ge", "Ge"], "positions_A": [[7.99, 7.99, 0.706], [1.998, 7.99, 2.119], [1.998, 1.998, 3.531], [7.99, 1.998, 4.944], [7.99, 7.99, 6.356], [1.998, 7.99, 7.769], [1.998, 1.998, 9.181], [7.99, 1.998, 10.594], [7.99, 7.99, 12.006], [1.998, 7.99, 13.419], [1.998, 1.998, 14.831], [7.99, 1.998, 16.244], [7.99, 3.995, 0.706], [1.998, 3.995, 2.119], [1.998, 5.993, 3.531], [7.99, 5.993, 4.944], [7.99, 3.995, 6.356], [1.998, 3.995, 7.769], [1.998, 5.993, 9.181], [7.99, 5.993, 10.594], [7.99, 3.995, 12.006], [1.998, 3.995, 13.419], [1.998, 5.993, 14.831], [7.99, 5.993, 16.244], [3.995, 7.99, 0.706], [5.993, 7.99, 2.119], [5.993, 1.998, 3.531], [3.995, 1.998, 4.944], [3.995, 7.99, 6.356], [5.993, 7.99, 7.769], [5.993, 1.998, 9.181], [3.995, 1.998, 10.594], [3.995, 7.99, 12.006], [5.993, 7.99, 13.419], [5.993, 1.998, 14.831], [3.995, 1.998, 16.244], [3.995, 3.995, 0.706], [5.993, 3.995, 2.119], [5.993, 5.993, 3.531], [3.995, 5.993, 4.944], [3.995, 3.995, 6.356], [5.993, 3.995, 7.769], [5.993, 5.993, 9.181], [3.995, 5.993, 10.594], [3.995, 3.995, 12.006], [5.993, 3.995, 13.419], [5.993, 5.993, 14.831], [3.995, 5.993, 16.244], [0.03, 0.026, 17.628], [1.975, 0.001, 18.985], [2.017, 1.966, 20.388], [0.004, 1.967, 21.81], [0.004, 7.984, 23.187], [1.97, 0.003, 24.575], [1.962, 1.994, 25.947], [0.031, 1.994, 27.327], [0.006, 3.969, 17.608], [1.97, 3.994, 18.992], [1.981, 6.024, 20.363], [0.009, 6.025, 21.804], [0.008, 4.004, 23.181], [1.997, 3.992, 24.598], [2.016, 5.997, 25.941], [0.005, 5.995, 27.307], [3.965, 7.96, 17.621], [6.017, 0.006, 18.98], [5.973, 1.992, 20.412], [3.99, 1.992, 21.775], [3.99, 0.027, 23.162], [6.018, 7.966, 24.553], [6.03, 1.989, 25.953], [3.965, 1.989, 27.277], [3.991, 4.025, 17.599], [6.021, 3.989, 18.986], [6.01, 5.997, 20.386], [3.987, 5.998, 21.765], [3.984, 3.968, 23.154], [5.99, 4.019, 24.573], [5.975, 6.001, 25.947], [3.991, 6.001, 27.257], [0.03, 0.026, 28.668], [1.975, 0.001, 30.025], [2.017, 1.966, 31.428], [0.004, 1.967, 32.85], [0.006, 3.969, 28.648], [1.97, 3.994, 30.032], [1.981, 6.024, 31.403], [0.009, 6.025, 32.844], [3.965, 7.96, 28.661], [6.017, 0.006, 30.02], [5.973, 1.992, 31.452], [3.99, 1.992, 32.815], [3.991, 4.025, 28.639], [6.021, 3.989, 30.026], [6.01, 5.997, 31.426], [3.987, 5.998, 32.805]]}, "superlattice_after_relaxing": {"cell_A": [[7.99, 0.0, 0.0], [0.0, 7.99, 0.0], [0.0, 0.0, 33.51]], "symbols": ["Ge", "Ge", "Ge", "Ge", "Ge", "Ge", "Ge", "Ge", "Ge", "Ge", "Ge", "Ge", "Ge", "Ge", "Ge", "Ge", "Ge", "Ge", "Ge", "Ge", "Ge", "Ge", "Ge", "Ge", "Ge", "Ge", "Ge", "Ge", "Ge", "Ge", "Ge", "Ge", "Ge", "Ge", "Ge", "Ge", "Ge", "Ge", "Ge", "Ge", "Ge", "Ge", "Ge", "Ge", "Ge", "Ge", "Ge", "Ge", "Si", "Si", "Ge", "Ge", "Si", "Ge", "Si", "Si", "Si", "Ge", "Ge", "Ge", "Ge", "Ge", "Si", "Ge", "Ge", "Ge", "Ge", "Si", "Ge", "Ge", "Ge", "Ge", "Ge", "Ge", "Ge", "Ge", "Ge", "Ge", "Si", "Si", "Si", "Si", "Ge", "Ge", "Si", "Ge", "Ge", "Ge", "Ge", "Ge", "Ge", "Si", "Ge", "Ge", "Ge", "Ge"], "positions_A": [[7.99, 7.994, 0.731], [2.008, 7.995, 2.124], [2.001, 1.999, 3.536], [7.99, 1.998, 4.943], [7.99, 7.989, 6.353], [1.997, 7.99, 7.768], [1.998, 1.998, 9.181], [7.989, 1.998, 10.59], [7.99, 7.99, 11.999], [1.992, 7.99, 13.414], [1.989, 1.998, 14.821], [7.995, 1.994, 16.261], [7.996, 3.991, 0.718], [2.006, 3.991, 2.12], [2.003, 5.991, 3.528], [7.99, 5.992, 4.936], [7.99, 3.997, 6.354], [1.997, 3.996, 7.768], [1.999, 5.992, 9.181], [7.989, 5.992, 10.589], [7.989, 3.996, 12.001], [1.992, 3.996, 13.413], [1.984, 5.992, 14.824], [7.995, 5.996, 16.275], [3.996, 8.014, 0.69], [5.982, 7.995, 2.123], [5.989, 2.0, 3.534], [3.995, 1.998, 4.948], [3.996, 7.99, 6.357], [5.993, 7.99, 7.768], [5.992, 1.998, 9.179], [3.996, 1.998, 10.595], [3.995, 7.99, 12.008], [5.998, 7.99, 13.415], [6.002, 1.993, 14.831], [3.991, 1.995, 16.219], [3.99, 3.971, 0.682], [5.985, 3.991, 2.11], [5.987, 5.99, 3.526], [3.995, 5.992, 4.945], [3.995, 3.996, 6.357], [5.993, 3.996, 7.768], [5.992, 5.993, 9.179], [3.996, 5.992, 10.595], [3.997, 3.995, 12.01], [5.999, 3.996, 13.423], [6.007, 5.998, 14.834], [3.991, 5.996, 16.218], [0.026, 0.01, 17.639], [1.972, 0.008, 18.99], [2.013, 1.965, 20.399], [0.004, 1.966, 21.821], [0.005, 7.982, 23.192], [1.97, 0.003, 24.579], [1.961, 1.993, 25.948], [0.033, 1.994, 27.328], [0.0, 3.985, 17.618], [1.965, 3.988, 18.999], [1.982, 6.026, 20.363], [0.01, 6.026, 21.807], [0.009, 4.005, 23.185], [1.997, 3.992, 24.602], [2.015, 5.997, 25.942], [0.006, 5.996, 27.305], [3.968, 7.99, 17.634], [6.019, 0.007, 18.994], [5.976, 1.992, 20.425], [3.99, 1.992, 21.78], [3.989, 0.028, 23.167], [6.019, 7.965, 24.554], [6.032, 1.989, 25.955], [3.964, 1.988, 27.275], [3.995, 3.996, 17.621], [6.025, 3.988, 19.003], [6.007, 5.998, 20.397], [3.984, 5.998, 21.772], [3.983, 3.967, 23.159], [5.99, 4.019, 24.576], [5.976, 6.001, 25.947], [3.991, 6.003, 27.252], [0.032, 0.025, 28.666], [1.976, -0.0, 30.024], [2.025, 1.969, 31.418], [0.005, 1.991, 32.819], [0.006, 3.97, 28.644], [1.973, 3.995, 30.023], [1.983, 6.02, 31.401], [0.004, 5.999, 32.834], [3.964, 7.958, 28.658], [6.017, 0.006, 30.015], [5.965, 1.996, 31.44], [3.99, 1.993, 32.812], [3.991, 4.027, 28.63], [6.018, 3.989, 30.014], [6.008, 5.993, 31.415], [3.992, 5.997, 32.802]]}, "run_times": ["r²SCAN+rVV10 relaxation of a strained layer in VASP, 2 runs (4 to 32 atoms): 76 to 2,199 s each on 16 vCPUs (AMD EPYC, Intel Xeon).", "r²SCAN and HSE06 levels of a strained layer in VASP, 2 runs (4 to 32 atoms): 237 to 2,738 s each on 16 vCPUs (AMD EPYC, Intel Xeon).", "r²SCAN levels of a strained layer, without and with spin–orbit coupling, in VASP, 2 runs (4 to 32 atoms): 44 to 816 s each on 16 vCPUs (AMD EPYC).", "r²SCAN relaxation of the superlattice in VASP (96 atoms): 1,484 s on 60 vCPUs (AMD EPYC)."]}